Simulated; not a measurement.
{"formula": "TiZnAl", "space_group": "P-6m2", "property": "electric field gradients and quadrupole couplings", "method": {"name": "r²SCAN", "program": "dft", "known_error": "In our tests on 74 crystals, 83 quadrupole couplings of various elements lay typically 10% from the measured ones, and within 25% four times in five, though small ones can be far off."}, "notes": ["The gradients are for atoms at rest. Vzz is the tensor's principal value of largest size. A coupling is the size of eQVzz/h, for the isotope's tabulated quadrupole moment Q (Stone, IAEA, INDC(NDS)-0833, 2021)."], "caution": "Some of these results are doubtful; see the notes after them.", "values": {"sites": {"Ti": {"Vzz_1e21_V_per_m2": -6.8, "asymmetry": 0.0, "isotope": "49Ti", "quadrupole_coupling_size_MHz": 40.6, "highest_NQR_line_MHz": 8.71}, "Zn": {"Vzz_1e21_V_per_m2": 3.53, "asymmetry": 0.0, "isotope": "67Zn", "quadrupole_coupling_size_MHz": 10.4, "highest_NQR_line_MHz": 3.12}, "Al": {"Vzz_1e21_V_per_m2": 1.63, "asymmetry": 0.0, "Vzz_axis": "along c", "isotope": "27Al", "quadrupole_coupling_size_MHz": 5.79, "highest_NQR_line_MHz": 1.74}}}, "structure": {"cell": {"a": 4.249, "c": 2.942}, "sites": [["Ti", "1a", 0, 0, 0], ["Zn", "1d", "1/3", "2/3", 0.5], ["Al", "1f", "2/3", "1/3", 0.5]], "relaxed_in": "r²SCAN", "starting_structure": "a calculated one from the Alexandria database"}, "ground_state": {"method": "r²SCAN", "program": "dft", "energy_above_hull_meV_per_atom": 28, "magnetic_order": "none"}, "notes_on_the_results": {"notes": ["By Löwdin's projections, Al's p orbital along the axis of Vzz holds 0.85 electrons, and the two across it 1.05 each on average. These counts move charge from anions to cations, so they compare only between sites with like neighbours, and to about 0.03 electron. In our tests an imbalance of under 0.2 electron followed the gradient poorly.", "At Ti and Zn, a coarser mesh of k-points may change the gradient by up to a quarter, or by 0.04 × 10²¹ V/m² where it is small.", "The remaining notes are on the crystal's structure and ground state.", "Another structure of this formula, one built by analogy with a form of HfZnAl, in space group Imma, lies 9 meV per atom below the crystal."]}, "run_times": {"this_property": ["r²SCAN single point with electric field gradients (3 atoms, 25,688 k-points): 14 s on 16 vCPUs (Intel Xeon).", "r²SCAN single point with electric field gradients (3 atoms, 10,108 k-points): 41 s on 4 vCPUs (Intel Xeon).", "r²SCAN single point (3 atoms, 6,144 k-points): 25 s on 4 vCPUs (Intel Xeon).", "Together these used 8.1 vCPU-minutes."]}}